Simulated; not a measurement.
{"formula": "TlCdZnCl5", "space_group": "C2/c", "property": "orbital make-up of the electronic states", "method": {"name": "r²SCAN+rVV10, with Löwdin's projections of the states", "program": "our DFT code", "known_error": "In our tests on 61 crystals, our DFT code and VASP agreed within 0.05 eV on a centre and 1 point on a share nine times in ten, but another choice of orbitals often changes a share by 10 to 60% of itself, and typically moves a centre by 0.1 eV, or by 0.3 for an early metal's d and 0.7 for a metal's p."}, "notes": ["Our DFT code projects the states on free atoms' orbitals, made orthogonal by Löwdin's method, and our own script averages over energy, so counts and shares are approximate.", "A shell's centre is the mean energy of the middle 80% of its filled states, over all its element's atoms, and its marks are the means around their 10% and 90% points. Its count includes its share of the bonds, so a formally empty shell has one too.", "In our tests against measurement (in arXiv:1505.05245 and arXiv:2007.11150), r²SCAN put the d states of Zn and Cd 1.6 to 3.2 eV too high.", "Energies are from the valence-band top, and states are counted down to −17 eV. A shell may have gaps between its marks, so its centre is a mean and needn't be a level. Weight in a distant band can pull a mark far out, and the centre too.", "The shares of the highest filled and the lowest empty state are means over any states that are degenerate with them. Those within 0.3 eV can differ, since a flatter band nearby can outweigh that state.", "These states are calculated without spin–orbit coupling, which would split Tl 6p.", "The remaining notes are on the crystal's structure and ground state.", "Without spin–orbit coupling, the gap in r²SCAN+rVV10 of a halide of Tl or Pb is typically about 10% too narrow."], "caution": "Some of these results are doubtful; see the notes after them.", "values": {"filled_shells": {"Tl 6s": {"electrons_per_atom": 2.0, "centre_eV": -2.52, "lower_mark_eV": -4.2, "upper_mark_eV": -0.1}, "Tl 6p": {"electrons_per_atom": 0.7, "centre_eV": null, "lower_mark_eV": null, "upper_mark_eV": -1.3}, "Cd 4d": {"electrons_per_atom": 10.0, "centre_eV": -6.97, "lower_mark_eV": -7.2, "upper_mark_eV": -6.4}, "Zn 3d": {"electrons_per_atom": 10.0, "centre_eV": -5.32, "lower_mark_eV": -5.5, "upper_mark_eV": -3.9}, "Cl 3p": {"electrons_per_atom": 5.6, "centre_eV": -1.82, "lower_mark_eV": -4.2, "upper_mark_eV": -0.7}}, "shares_within_0.3_eV_of_the_valence_band_top_percent": {"Cl 3p": 64, "Tl 6s": 33, "Zn 3d": 1, "Cd 4d": 1, "the rest": 1}, "shares_within_0.3_eV_of_the_conduction_band_bottom_percent": {"Cl 3p": 17, "Tl 6p": 5, "Tl 6s": 1, "the rest": 77}, "shares_of_the_highest_filled_state_percent": {"Cl 3p": 62, "Tl 6s": 37, "Zn 3d": 1, "the rest": 1}, "shares_of_the_lowest_empty_state_percent": {"Cl 3p": 16, "Tl 6s": 2, "the rest": 82}}, "structure": {"cell": {"a": 8.66, "b": 11.681, "c": 9.148, "beta": 112.28}, "sites": [["Tl", "4e", 0, 0.3514, 0.25], ["Cd", "4a", 0, 0, 0], ["Zn", "4e", 0, 0.6852, 0.25], ["Cl", "4e", 0, 0.0854, 0.25], ["Cl", "8f", 0.1191, 0.2071, 0.6157], ["Cl", "8f", 0.1845, 0.4239, 0.9457]], "relaxed_in": "r²SCAN+rVV10", "starting_structure": "a calculated one from the Alexandria database"}, "ground_state": {"method": "r²SCAN+rVV10", "program": "our DFT code", "energy_above_hull_meV_per_atom": 26, "magnetic_order": "none"}, "notes_on_the_results": {"notes": ["Part of Tl 6p lies far down, among the s bands, which pull its lower mark down to −14.4 eV, and can pull its centre too, which comes out at −5.07 eV, so neither is given as a value.", "The rest of the states lies in shells that aren't named, such as most elements' outer s, or in no orbital, as between the atoms. At the conduction-band bottom it is so large that the named shells are a poor description. Most metals' empty p shells aren't projected on, so their neighbours' counts and shares take in part of that weight."]}, "run_times": {"this_property": ["Our DFT code, r²SCAN+rVV10 single point with density of states (16 atoms, 48 k-points, 567-point k-mesh for the density of states): 46 s on 16 vCPUs (Intel Xeon)."]}}